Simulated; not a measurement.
{"formula": "W2MnFe3", "space_group": "R-3m", "property": "plasma frequency and Fermi velocity", "method": {"name": "r²SCAN", "program": "Our DFT code and BoltzTraP2 26.3.1", "known_error": "In our tests on 28 metals, its plasma frequencies missed the measured ones by 13% in the median and were mostly too high, most of all in the magnets Fe and FeSn, at 1.7 and 2.6 times the measured."}, "notes": ["BoltzTraP2 interpolated the bands from 1030 irreducible k-points. The sums over the Fermi surface are at 300 K, without spin–orbit coupling. The plasma frequency is Drude's, unscreened. All electrons are taken to have one mean free path λ, which isn't calculated. Correlations that make electrons heavier are left out.", "These are the figures of the magnetic order that is given, and can change much with that order.", "The remaining notes are on the crystal's structure and ground state.", "r²SCAN puts the magnetic metals Cr, Fe and Co too low in energy beside many of their compounds, so one that has been made can seem unstable, most of all where that element is among its competing phases.", "r²SCAN can give a metal moments that are too large, or that the real one lacks, and can choose the wrong order."], "caution": "The crystal's structure or ground state is in some doubt; see the notes after the results.", "values": {"plasma_frequency_eV": 2.17, "rms_fermi_velocity_1e5_m_per_s": 1.79, "resistivity_times_mean_free_path_1e-16_ohm_m2": 20.9, "lowest_plasma_frequency_eV": 1.41, "highest_plasma_frequency_eV": 2.47, "resistivity_times_mean_free_path_along_best_axis_1e-16_ohm_m2": 16.6, "resistivity_times_mean_free_path_along_worst_axis_1e-16_ohm_m2": 43.3}, "structure": {"cell": {"a": 4.733, "c": 11.915}, "sites": [["W", "6c", 0, 0, 0.3745], ["Mn", "3a", 0, 0, 0], ["Fe", "9d", 0.5, 0, 0.5]], "relaxed_in": "r²SCAN", "starting_structure": "a calculated one from the Alexandria database"}, "ground_state": {"method": "r²SCAN", "program": "our DFT code", "energy_above_hull_meV_per_atom": 145, "magnetic_order": "antiferromagnetic"}, "repeats": [{"of": "a sum over the Fermi surface", "report": ["Fermi surface at 300 K, on the structure that our DFT code relaxed, by BoltzTraP2 on VASP's bands in r²SCAN without spin–orbit coupling.", "The plasma frequency is 2.46 eV in the ab plane and 1.43 along c, with a root mean square of 2.17. The root-mean-square velocity is 1.79 × 10⁵ m/s. On its own k-mesh and at 300 K, this sum has 0.72 states per eV and atom at the Fermi level.", "With one mean free path for all electrons, the resistivity times that path is 16.6 × 10⁻¹⁶ Ω m² in the ab plane and 43.0 along c, with a harmonic mean of 20.9.", "Each run chooses its own uniform k-mesh, which here has 32,000 points, so part of any difference from another run may be the mesh's."], "run_times": {"this_calculation": ["BoltzTraP2, band interpolation and Boltzmann transport, 5 runs (12 atoms, 14 bands): from 5 s (58 irreducible k-points) to 80 s (2,891 irreducible k-points) on 4 vCPUs, summing to 1.8 min."]}}], "notes_on_the_results": {"notes": ["The plasma frequency is 2.47 eV in the ab plane and 1.41 along c, with a root mean square of 2.17. On their own k-mesh, these sums have 0.73 states per eV and atom at the Fermi level.", "The resistivity times λ is 16.6 × 10⁻¹⁶ Ω m² in the ab plane and 43.3 along c, with a harmonic mean of 20.9.", "The remaining notes are on the crystal's structure and ground state.", "Another structure of this formula, one from OQMD in space group P6_3/mmc, lies 8 meV per atom below the crystal.", "In its magnetic order, a distortion shifts atoms by up to 0.06 Å, which is averaged out in the structure that is given."]}, "run_times": {"this_property": ["Our DFT code, r²SCAN single point with band energies, 8 runs (12 atoms, 784 k-points, spin-polarised): from 20 s (bands at 144 k-points) to 74 s (bands at 515 k-points) on 16 vCPUs (AMD EPYC), summing to 6.5 min.", "BoltzTraP2, band interpolation and Boltzmann transport, 4 runs (12 atoms, 14 bands): from 5 s (58 irreducible k-points) to 12 s (1,030 irreducible k-points) on 4 vCPUs (AMD EPYC), summing to 30 s.", "Together these used 1.8 vCPU-hours."]}}